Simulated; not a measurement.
{"formula": "In2CrZr2Se6", "space_group": "C2/m", "property": "dielectric response", "method": {"name": "PBEsol+U (U = 2.8 eV on Cr) perturbation theory, at 0 K", "program": "dft", "known_error": "In our tests of PBEsol on magnetic insulators, nearly all with a U, the electronic permittivity was typically 17% above the measured one (17 crystals, whose mean errors ran from 5 to 40%), and the static one typically 15% off, mostly too high, and at worst by about 43% (19, many measured at room temperature)."}, "notes": ["The remaining notes are on the crystal's structure and ground state.", "r²SCAN+rVV10 can choose the wrong magnetic order, or give one to a crystal that really has none."], "caution": "The crystal's structure or ground state is in some doubt; see the notes after the results.", "values": {"static_permittivity": null, "electronic_permittivity": null, "ionic_permittivity": null, "refractive_index": null, "principal_refractive_indices": null, "birefringence": null, "reflectance_below_the_gap": null, "electronic_polarisability_Å3_per_formula_unit": null, "static_permittivity_tensor": null, "electronic_permittivity_tensor": null, "born_charges_e": null, "infrared_active_frequencies_cm-1": null, "permittivity_that_each_adds": null, "other_optical_frequencies_cm-1": null, "highest_polar_longitudinal_frequency_cm-1": null}, "structure": {"cell": {"a": 6.58, "b": 11.399, "c": 7.898, "beta": 106.07}, "sites": [["In", "4g", 0, 0.1672, 0], ["Cr", "2c", 0, 0, 0.5], ["Zr", "4h", 0, 0.3285, 0.5], ["Se", "4i", 0.2574, 0, 0.305], ["Se", "8j", 0.2413, 0.1648, 0.709]], "relaxed_in": "r²SCAN+rVV10", "starting_structure": "a calculated one from the Alexandria database"}, "ground_state": {"method": "r²SCAN+rVV10", "program": "dft", "energy_above_hull_meV_per_atom": 59, "magnetic_order": "antiferromagnetic", "kind_of_order_is_decided_in_this_method": false}, "notes_on_the_results": {"notes": ["No permittivity is given. In r²SCAN+rVV10 the gap is under 0.3 eV, so the crystal was relaxed again in PBEsol+U, with a U of 2.8 eV on Cr. These results are for that crystal, and the structure that is given is the one from which it began. The new cell is 2.3% smaller. In PBEsol+U the crystal has no gap, so it screens a steady field completely.", "The remaining notes are on the crystal's structure and ground state.", "The magnetic order is undecided, since the lowest states are too close to rank with confidence.", "Calculated moments can open a gap as narrow as this crystal's in one that is really a metal, as r²SCAN's do in TaSe₂, though a real gap may also be wider."]}, "run_times": {"this_property": ["r²SCAN+U+rVV10 single point, 3 runs (22 atoms, spin-polarised): from 9 s (24 k-points) to 23 s (96 k-points) on 16 vCPUs (AMD EPYC), summing to 42 s.", "r²SCAN+U+rVV10 single point, 2 runs (22 atoms, 12 k-points, spin-polarised, light settings): 20 to 22 s each on 4 vCPUs (Intel Xeon).", "r²SCAN+U+rVV10 search for the lowest filling of the orbitals, 2 runs (22 atoms, 9 k-points, spin-polarised, light settings): 40 s each on 4 vCPUs (Intel Xeon).", "r²SCAN+U+rVV10 relaxation, 2 runs (22 atoms, spin-polarised): 25 s (75 k-points, 2 steps) and 39 s (30 k-points, 7 steps) on 16 vCPUs.", "PBEsol+U single point, 4 runs (22 atoms, spin-polarised): from 16 s (12 k-points, light settings) to 28 s (24 k-points) on 4 vCPUs (Intel Xeon), summing to 93 s.", "PBEsol+U single point (22 atoms, 189 k-points, spin-polarised): 36 s on 16 vCPUs (AMD EPYC).", "PBEsol+U search for the lowest filling of the orbitals, 2 runs (22 atoms, 9 k-points, spin-polarised, light settings): 37 s to 4.0 min each on 4 vCPUs (Intel Xeon).", "PBEsol+U relaxation (22 atoms, 75 k-points, spin-polarised, 8 steps): 44 s on 16 vCPUs (AMD EPYC).", "PBEsol+U single point with band energies, 3 runs (22 atoms, 189 k-points, spin-polarised): from 33 s (bands at 19 k-points) to 67 s (bands at 129 k-points) on 16 vCPUs (AMD EPYC), summing to 2.6 min.", "Together these used 2.1 vCPU-hours."]}}